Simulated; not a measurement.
{"film": "amorphous GeO₂", "guest": "Cr", "charge": "+1", "method": "Plane-wave PAW DFT in our DFT code, at Γ, in fixed periodic cells with one added atom of the guest. Many starts were proposed by a learned potential, and r²SCAN found every structure here, with a cutoff of 330 eV, coarse grids and a held total spin. Energies are single points at those structures, with a free spin and the program's search for lower electronic states, in r²SCAN, r²SCAN+rVV10 and PBEsol at 570 eV, and in HSE06 and DD-PBE0 at 510 eV. (The cutoffs are smooth, and the program's warnings quote their upper ends, 10% higher.) Another method may prefer another site, spin or path than r²SCAN's. DD-PBE0 is PBE0 with 1/ε∞ of exact exchange, here 0.4. A full shell with a wide gap was tested for a magnetic state only in r²SCAN. There is no spin–orbit coupling, and no thermal or zero-point term. A cell's highest filled and lowest empty Kohn–Sham levels are given where they lie at the guest, shifted for its images, which can put them outside the gap.", "cells": "The film is modelled by 6 periodic cells, with no surface, which were chosen from 11 for a low energy and a wide gap. First the learned potential PET-MAD-S 1.6 quenched them from the melt at a median rate of about 60 K/ps, with springs to keep hot anions from pairing. r²SCAN, in an earlier build of our DFT code, then aged each by keeping whichever of over 100 local disturbances lowered it, and r²SCAN+rVV10 relaxed it to zero stress. This record uses 2 of them.", "check_against_measurements": "This film and charge haven't been checked. In the method's main check, which it missed, singly charged ions' barriers in SiO₂ and As₂Se₃ were about a quarter too low. Six looser comparisons were from 56% too low to 31% too high, and four disputed or doubtful measurements were missed by factors of 2 to 9.", "known_errors": "Cells' barriers scatter by a median 21% of their mean. A missed chain leaves a barrier too high, and a missed site too low. Searched twice as hard from another seed, 11 barriers under 2.8 eV moved by a mean of 7% (37% at worst). Higher ones are usually too high: 11 moved by a mean of 12% (39% at worst), mostly downwards. The RPA, at r²SCAN's structures, differed from 113 full shells' barriers by a mean of 4%, and VASP's r²SCAN from 14 barriers by 1%. In cells four times as large, 9 barriers at charge +1 moved by a mean of 1.4%, and 3 other saddles weren't found again. Real films have rarer and deeper traps, and other defects, than a few small cells do.", "film_alone": {"atoms_in_a_cell": {"Ge": 36, "O": 72}, "density_g_per_cm3": 3.45, "r²SCAN_permittivity_at_Γ_as_a_median_of_three_cells": {"static": 5.12, "optical": 2.5}, "gap_at_Γ_eV": {"r²SCAN": 4.08, "r²SCAN+rVV10": 4.04, "PBEsol": 3.39, "HSE06": 5.33, "DD-PBE0": 7.73}}, "definitions": "A cell's barrier is the highest top on the lowest chain of hops found that takes the guest from its lowest site to a site at least 10 Å away, and counts from the lowest site. The search, in r²SCAN, pulled the guest from the low sites in many directions, ran elastic bands between some of them, converged the saddles that mattered, and relaxed to both sides of each. The other methods were run only at the first site and r²SCAN's one or two highest tops, so they can miss their own highest. It's that atom's own barrier, with no field and no other defect. The charge is the whole cell's, and the barrier has no correction for its images. The film's strain energy is that of its atoms as they stand, with the guest taken away, over the untouched film. Its lasting change compares the last site with the first, each emptied and relaxed. Two of the film's atoms count as bonded up to 0.33 Å over their covalent radii's sum, unless both are Si, Ge, B or P and they share two or more N, O or C neighbours. A bond is listed as broken or made only if their distance also changes by over 0.5 Å, and a metal's contacts with metals, Si or Ge aren't listed.", "this_charge's_mean_energy_over_the_stablest_at_mid-gap_eV": {"r²SCAN": 0.0, "HSE06": 0.0}, "mean_barrier_eV": {"r²SCAN+rVV10": 3.23, "PBEsol": 3.29, "HSE06": 3.13, "DD-PBE0": 3.2}, "methods_spread_percent_of_r²SCAN's": 5, "methods_agree_on_the_cells'_order": false, "rates": {"about": "log₁₀ of the rate a second of such a move, from each method's mean barrier, with an assumed prefactor of 10¹³ a second, no field, and the film and the charge unchanged. An error of 0.2 eV is 1.5 powers of ten at 400 °C.", "100 °C": {"r²SCAN": -30.9, "r²SCAN+rVV10": -30.6, "PBEsol": -31.4, "HSE06": -29.3, "DD-PBE0": -30.2, "r²SCAN's_slowest_and_fastest_cells": [-32.9, -29.0]}, "400 °C": {"r²SCAN": -11.3, "r²SCAN+rVV10": -11.2, "PBEsol": -11.6, "HSE06": -10.4, "DD-PBE0": -11.0, "r²SCAN's_slowest_and_fastest_cells": [-12.4, -10.3]}}, "by_cell": {"cell 1": {"search": "10 paths that a learned potential proposed, 452 pulls (111 of them drawing together atoms of the film that had lost a bond) and 13 bands met 336 sites and 43 converged saddles, in 20,197 force calls, of which the last 7,666 gained little or nothing.", "barrier_eV": {"r²SCAN+rVV10": 3.09, "PBEsol": 3.2, "HSE06": 3.07, "DD-PBE0": 3.31}, "r²SCAN": {"lowest_site": {"film's_bonds_changed": {"broken": {"Ge–O": 1}}, "neighbours_Å": "O 1.77, O 1.96, O 1.97, O 2.03, O 2.06", "guest's_Bader_charge_e": 1.87, "cell's_moment_μB": 3.0, "guest's_Hirshfeld_moment_μB": 2.73, "highest_filled_level": {"over_the_film's_valence_edge_eV": 0.77, "share_on_the_guest": 0.56}, "lowest_empty_level": {"over_the_film's_valence_edge_eV": 2.97, "share_on_the_guest": 0.7}, "film's_strain_energy_eV": 6.69, "atoms_within_3.6_Å_of_the_guest_xyz": "O 0.31 1.20 -1.25; O -1.86 0.37 0.52; O -0.71 -1.83 0.08; O 0.04 -0.42 1.99; O 1.96 -0.58 0.29; Ge -1.73 -1.23 1.68; Ge 1.62 -1.20 2.00; Ge 0.23 1.97 -2.80; Ge -3.14 1.55 0.20; Ge -0.85 -3.31 -0.88; Ge 3.56 0.02 -0.20"}, "highest_top": {"distance_from_the_lowest_site_Å": 3.1, "film's_bonds_changed_since_then": {"made": {"Ge–O": 1}}, "neighbours_Å": "O 1.97, O 2.01, O 2.04, O 2.29", "guest's_Bader_charge_e": 1.48, "cell's_moment_μB": 5.0, "guest's_Hirshfeld_moment_μB": 3.71, "film's_strain_energy_eV": 4.89}, "hops": [{"top_eV": 1.78, "top_is": "the highest point of a pull or a band, as no saddle converged", "neighbours_at_the_top_Å": "O 1.82, O 1.95, O 2.01, O 2.11, O 2.15", "next_site_eV": 0.95, "neighbours_there_Å": "O 1.91, O 1.91, O 2.03, O 2.06, O 2.07, O 2.23", "guest_moves_Å": 1.7, "film's_largest_move_Å": 3.8, "lesser_sites_passed": 1}, {"top_eV": 2.91, "top_is": "the highest point of a pull or a band, as no saddle converged", "neighbours_at_the_top_Å": "O 1.80, O 1.88, O 1.96, O 1.99", "next_site_eV": 1.3, "neighbours_there_Å": "O 1.79, O 1.79, O 1.97, O 2.02", "guest_moves_Å": 0.5, "film's_largest_move_Å": 1.9}, {"neighbours_at_the_top_Å": "O 1.97, O 2.01, O 2.04, O 2.29", "next_site_eV": 1.34, "neighbours_there_Å": "O 1.81, O 2.01, O 2.16, Ge 2.43", "guest_moves_Å": 4.4, "film's_largest_move_Å": 1.9, "lesser_sites_passed": 3}, {"top_eV": 2.83, "neighbours_at_the_top_Å": "O 1.80, O 2.05, O 2.10, Ge 2.43, O 2.60", "next_site_eV": 1.4, "neighbours_there_Å": "O 1.81, O 1.90, O 1.95, O 2.10, O 2.31", "guest_moves_Å": 3.2, "film's_largest_move_Å": 1.6, "lesser_sites_passed": 3}, {"top_eV": 2.27, "top_is": "the highest point of a pull or a band, as no saddle converged", "neighbours_at_the_top_Å": "O 1.78, O 1.88, O 2.03, O 2.09, O 2.51", "next_site_eV": 1.3, "neighbours_there_Å": "O 1.85, O 1.92, O 1.99, O 1.99, O 2.25", "guest_moves_Å": 2.1, "film's_largest_move_Å": 1.7}, {"top_eV": 2.3, "top_is": "the highest point of a pull or a band, as no saddle converged", "neighbours_at_the_top_Å": "O 1.79, O 2.00, O 2.02, O 2.10", "next_site_eV": 1.97, "neighbours_there_Å": "O 1.89, O 1.97, O 2.11, O 2.34, Ge 2.41, O 2.52", "guest_moves_Å": 3.3, "film's_largest_move_Å": 1.6, "lesser_sites_passed": 4}], "film's_bonds_changed_at_the_end": {"broken": {"Ge–O": 1}, "made": {"Ge–O": 1}}, "lasting_change_in_the_film_eV": 0.0}}, "cell 2": {"search": "6 paths that a learned potential proposed, 759 pulls (105 of them drawing together atoms of the film that had lost a bond) and 26 bands met 411 sites and 52 converged saddles, in 32,375 force calls, of which the last 5,685 gained little or nothing.", "barrier_eV": {"r²SCAN+rVV10": 3.37, "PBEsol": 3.38, "HSE06": 3.19, "DD-PBE0": 3.09}, "r²SCAN": {"lowest_site": {"film's_bonds_changed": {"broken": {"Ge–O": 1}}, "neighbours_Å": "O 1.85, O 1.97, O 2.02, O 2.08, O 2.10, O 2.13", "guest's_Bader_charge_e": 1.88, "cell's_moment_μB": 3.0, "guest's_Hirshfeld_moment_μB": 2.7, "highest_filled_level": {"over_the_film's_valence_edge_eV": 0.8, "share_on_the_guest": 0.55}, "lowest_empty_level": {"over_the_film's_valence_edge_eV": 3.33, "share_on_the_guest": 0.69}, "film's_strain_energy_eV": 6.87, "atoms_within_3.6_Å_of_the_guest_xyz": "O 0.53 -1.77 -0.15; O 0.45 0.84 -1.72; O 1.86 0.72 0.31; O -0.31 2.00 0.45; O -1.02 -0.45 1.78; O -2.04 -0.44 -0.46; Ge 1.28 2.34 -0.62; Ge -2.35 -1.44 1.00; Ge 0.02 -3.02 0.95; Ge -3.00 1.05 -0.76; Ge 0.01 -0.99 3.12; O 1.49 -0.08 3.03; Ge -1.57 2.56 1.54; Ge 1.19 0.28 -3.21; O -2.12 1.73 -2.08; Ge 3.50 0.06 0.45"}, "highest_top": {"distance_from_the_lowest_site_Å": 2.9, "film's_bonds_changed_since_then": {"made": {"Ge–O": 1}}, "neighbours_Å": "O 1.89, O 2.02, O 2.35", "guest's_Bader_charge_e": 1.45, "cell's_moment_μB": 5.0, "guest's_Hirshfeld_moment_μB": 3.85, "film's_strain_energy_eV": 3.52, "atoms_within_3.6_Å_of_the_guest_xyz": "O 1.62 0.90 0.37; O -0.87 1.68 0.72; O 1.48 -0.70 -1.68; O -1.70 -0.51 2.07; O 1.30 -1.04 2.22; Ge 2.72 0.34 -0.89; O -2.78 0.75 -1.10; Ge -2.02 1.22 2.06; Ge 2.24 0.52 2.40; Ge -0.87 3.29 -0.12"}, "hops": [{"top_eV": 2.07, "neighbours_at_the_top_Å": "O 1.87, O 1.90, O 1.90, O 2.05, O 2.05", "next_site_eV": 1.65, "neighbours_there_Å": "O 1.80, O 1.88, O 2.01, O 2.03, O 2.09", "guest_moves_Å": 1.4, "film's_largest_move_Å": 2.3, "lesser_sites_passed": 1}, {"neighbours_at_the_top_Å": "O 1.89, O 2.02, O 2.35", "next_site_eV": 2.34, "neighbours_there_Å": "O 1.98, O 2.02, O 2.28, O 2.36", "guest_moves_Å": 2.2, "film's_largest_move_Å": 2.1, "lesser_sites_passed": 1}, {"top_eV": 2.94, "neighbours_at_the_top_Å": "O 2.03, O 2.04, O 2.38, O 2.47, O 2.61", "next_site_eV": 2.29, "neighbours_there_Å": "O 1.90, O 1.97, O 2.05, O 2.09", "guest_moves_Å": 2.4, "film's_largest_move_Å": 1.2}, {"top_eV": 2.69, "neighbours_at_the_top_Å": "O 1.85, O 1.91, O 2.09, O 2.19, Ge 2.33, O 2.60", "next_site_eV": 1.48, "neighbours_there_Å": "O 1.79, O 1.92, O 1.95, O 1.97, O 2.37", "guest_moves_Å": 1.9, "film's_largest_move_Å": 1.6, "lesser_sites_passed": 2}, {"top_eV": 3.07, "neighbours_at_the_top_Å": "O 1.91, O 2.06, O 2.12, O 2.45, O 2.46", "next_site_eV": 2.42, "neighbours_there_Å": "O 1.99, O 2.02, O 2.15, O 2.20, O 2.60", "guest_moves_Å": 1.9, "film's_largest_move_Å": 1.9, "lesser_sites_passed": 1}, {"top_eV": 3.02, "neighbours_at_the_top_Å": "O 2.01, O 2.09, O 2.14", "next_site_eV": 2.04, "neighbours_there_Å": "O 2.01, O 2.05, O 2.17, O 2.29", "guest_moves_Å": 3.4, "film's_largest_move_Å": 0.5, "lesser_sites_passed": 1}], "film's_bonds_changed_at_the_end": {"made": {"Ge–O": 1}}, "lasting_change_in_the_film_eV": 0.0}}}, "doubts": ["Some of these results are doubtful; see the notes after them."], "notes_on_the_results": {"doubts": ["At the highest top in cell 1, the state in r²SCAN, r²SCAN+rVV10, PBEsol, HSE06 and DD-PBE0 has a moment of about 5 μB, but the structure was found with 3.", "In the single step over the highest top in cell 1, one of the film's atoms moves 1.4 Å, and the guest only 0.4 Å. That may be what frees the guest, or a lower chain may avoid it.", "At the highest top in cell 2, in r²SCAN, r²SCAN+rVV10 and HSE06, an electron lies in the film, away from the guest.", "At the highest top in cell 2, in PBEsol and DD-PBE0, much of the spin lies in the film, away from the guest.", "At the highest top in cell 2, the state in r²SCAN, r²SCAN+rVV10, PBEsol, HSE06 and DD-PBE0 has a moment of about 5 μB, but the structure was found with 3."]}, "run_times": ["further relaxations at one charge, in r²SCAN at the searches' cutoff, in our DFT code, 2 runs (109 atoms): 204 to 219 s each on one H100.", "a stretch of the search for hops, in r²SCAN at the searches' cutoff, in our DFT code, 5 runs (109 atoms): 945 to 4,219 s each on one H100.", "searches for saddles and their ends with a learned potential, and not DFT, 4 runs (109 atoms): 616 to 690 s each on one shared H100.", "saddles from proposed paths, in r²SCAN at the searches' cutoff, in our DFT code, 2 runs (109 atoms): 294 to 581 s each on one H100.", "bands that could complete a lower chain, in r²SCAN at the searches' cutoff, in our DFT code, 2 runs (109 atoms): 104 to 120 s each on one H100.", "single points in r²SCAN, with the search for lower states, in our DFT code, 6 runs (108 to 109 atoms): 481 to 1,199 s each on 8 vCPUs (AMD EPYC 9755).", "single points in r²SCAN, then r²SCAN+rVV10, then PBEsol, with the search for lower states, in our DFT code, 5 runs (109 atoms): 300 to 559 s each on 8 vCPUs (AMD EPYC 9755).", "single points in HSE06, then DD-PBE0, with the search for lower states, in our DFT code, 5 runs (109 atoms): 34 to 51 s each on one H100.", "relaxations of the film with the guest taken out, in r²SCAN at the searches' cutoff, in our DFT code, 2 runs (108 atoms): 407 to 413 s each on 4 vCPUs (AMD EPYC 9755)."]}